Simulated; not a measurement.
{"formula": "SrCa11", "space_group": "P6/mmm", "property": "Bader charges", "method": {"name": "r²SCAN, with Bader's analysis of the density", "program": "our DFT code", "known_error": "In our tests on over 100 crystals, our DFT code's and VASP's mean charges of an element differed by 0.01 e in the median, and by about 0.3 e at most, in perchlorates, where our DFT code's match a calculation with all the electrons."}, "notes": ["Sites are numbered by element in the order of the structure's list, and are given only where an element's atoms differ by 0.05 e or more.", "A Bader charge is not an oxidation state: in a salt it's usually smaller, and in an alloy it also counts how the atoms share the space.", "Our own script averages the atoms' charges, and gives any maximum of the density on a bond between two like atoms of a non-metal or metalloid to those atoms."], "caution": "Some of these results are doubtful; see the notes after them.", "values": {"mean_charges_e": null}, "structure": {"cell": {"a": 12.675, "c": 3.846}, "sites": [["Sr", "1a", 0, 0, 0], ["Ca", "2c", "1/3", "2/3", 0], ["Ca", "3f", 0.5, 0, 0], ["Ca", "6m", 0.1755, 0.351, 0.5]], "relaxed_in": "r²SCAN", "starting_structure": "a calculated one from the Alexandria database"}, "ground_state": {"method": "r²SCAN", "program": "our DFT code", "energy_above_hull_meV_per_atom": 31, "magnetic_order": "ferromagnetic", "kind_of_order_is_decided_in_this_method": false}, "notes_on_the_results": {"notes": ["A run for this analysis departs from the ground state's: a moment differs by 0.63 μB. So one of the two isn't converged, or they are in different states. For that reason its figures, which follow, don't count as the crystal's values.", "Bader charges, in e, as each element's mean: Sr +0.62 and Ca −0.06.", "Where an element's atoms differ, their charges by site are: Ca1 −1.77, Ca2 +0.54 and Ca3 +0.21.", "The atoms' regions have mean volumes, in Å³, of: Sr 39.5 and Ca 45.1.", "The remaining notes are on the crystal's structure and ground state.", "Another structure of this formula, one built by analogy with a form of SrCa₂Pb₉, in space group P4/mmm, lies 25 meV per atom below the crystal.", "DFT often gives a metal weak moments that the real one lacks, so this one's may not be real."]}, "run_times": {"this_property": ["Our DFT code, r²SCAN single point with Bader charges, 2 runs (12 atoms, 208 k-points, spin-polarised): 67 to 78 s each on 16 vCPUs (Intel Xeon)."]}}